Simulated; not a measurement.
{"formula": "NaPO3", "space_group": "P-1", "property": "point defect", "of": {"defect": "Sr on Na's site", "site": ["Na", "2i", 0.4215, 0.7434, 0.7017]}, "method": {"name": "r²SCAN supercell at one k-point, searched from several starting structures in PBEsol, corrected for its size, and set against HSE06's band edges", "program": "VASP 6.6.1, with our DFT code for the band edges and the permittivity, and pydefect 0.10.1 for the correction"}, "notes": ["This Sr has its usual valence at a charge of +1, so at −1 the last electrons may be trapped on the host's atoms beside it. Only the nearest neighbours are listed, so longer bonds may be left out. HSE06 often makes so wide a gap too narrow, by a few tenths of an eV or, in the widest, by over 2 eV, so levels may lie further from one edge or both than is given, and one just inside the true gap may be missed. The edges' error also passes into the formation energies of charged states, and of those with a shallow or localised carrier.", "The remaining notes are on the crystal's structure and ground state.", "The gap in r²SCAN is typically 20 to 30% too narrow, by our tests."], "values": {"host_band_gap_eV": 7.2, "stable_charges": [1, -1], "transition_levels": [{"charges": "+1/-1", "above_valence_band_eV": 5.04, "below_conduction_band_eV": 2.16}], "formation_energy_with_fermi_level_at_valence_band_top_eV": {"+1": -2.89, "0": 2.81, "-1": 7.19}, "formation_energy_with_fermi_level_in_mid_gap_eV": 0.71, "growth_for_these_energies": {"favours_the_defect": "most", "chemical_potentials_from_elements_at_0_K_eV": {"Sr": -5.0, "Na": -2.07}, "in_equilibrium_with": ["elemental P", "solid Na₅P₃O₁₀ from the Materials Project", "solid Sr₂P₂O₇ from the Materials Project"]}}, "structure": {"cell": {"a": 7.017, "b": 7.066, "c": 7.832, "alpha": 93.61, "beta": 103.12, "gamma": 90.01}, "sites": [["Na", "2i", 0.0551, 0.2516, 0.2799], ["Na", "2i", 0.256, 0.4769, 0.0148], ["Na", "2i", 0.4215, 0.7434, 0.7017], ["P", "2i", 0.0405, 0.7369, 0.3187], ["P", "2i", 0.2806, 0.9461, 0.1162], ["P", "2i", 0.3792, 0.2644, 0.6784], ["O", "2i", 0.0431, 0.5623, 0.2016], ["O", "2i", 0.1271, 0.7334, 0.5099], ["O", "2i", 0.132, 0.9133, 0.2424], ["O", "2i", 0.1772, 0.1839, 0.7105], ["O", "2i", 0.2424, 0.8062, 0.962], ["O", "2i", 0.2755, 0.1541, 0.0956], ["O", "2i", 0.3658, 0.2694, 0.4873], ["O", "2i", 0.4415, 0.4381, 0.7968], ["O", "2i", 0.4893, 0.9124, 0.247]], "relaxed_in": "r²SCAN", "starting_structure": "a calculated one from the Materials Project"}, "ground_state": {"method": "r²SCAN", "program": "our DFT code", "energy_above_hull_meV_per_atom": 0, "magnetic_order": "none"}, "notes_on_the_results": {"notes": ["Charges from +1 to −1 were calculated, in a supercell of 90 atoms whose images lie 10.0 Å apart. There, at one mean-value k-point, away from Γ, VASP relaxed 13 defect structures with PBEsol, and then, with r²SCAN, the best at each charge that the defect held. A relaxation stops, often at its first step in the second functional, once it is predicted to gain under 4 meV more in the first or 8 meV in the second, and that gain is counted. One that runs out of steps may have up to 50 meV left. The size correction (after Kumagai and Oba) uses a static permittivity of 4.6 to 5.8 by axis. Of three sites it is on the one that is lowest at a charge of +1, by 0.10 and 0.10 eV in PBEsol. Its other charges were started only there, and on another site its levels may differ.", "Aligned by the mean electrostatic potential, HSE06's valence-band top lies 0.85 eV below r²SCAN's, and its conduction-band bottom 0.33 eV above r²SCAN's, whose gap is 6.02 eV with the supercell's settings. Unless it is said below, a deep level stays put while those edges move, so its depth changes by that edge's shift.", "The level (+1/−1) takes more than one electron at once (negative U), and there the charge 0 lies 0.65 eV higher.", "At a charge of +1, it has 6 O at 2.37 to 2.58 Å, where Na had 6 O at 2.26 to 2.64 Å. At a charge of −1, it has 6 O at 2.44 to 2.67 Å and 1 P at 2.86 Å, where Na had 6 O at 2.26 to 2.64 Å, and lies 0.5 Å off the site, and 2 O atoms have moved 1.1 to 1.3 Å off their sites.", "At a charge of −1 the extra electrons spread widely from each of the search's usual starting structures that settled in PBEsol, whose conduction band lies too low. So four distorted starting structures were relaxed again at a k-point where that band lies 0.70 eV higher. The lowest structure that kept those electrons localised was relaxed in r²SCAN at the usual k-point, and kept them there too.", "O₂ is taken as no richer than at 1000 K and 1 bar, and all else is at 0 K. With the Fermi level less than 2.89 eV above the valence-band top, or less than 0.01 eV below the conduction-band bottom, its energy is below zero, so it would form until it had pushed the Fermi level back."], "on_the_method": {"known_error": "Twenty donors' levels were 0.15 eV from measured ones on average, but the seven deeper than 0.1 eV were 0.4 off and the worst 1.4; formation energies were 0.5 eV off for Schottky and Frenkel pairs, nearly all in halides, and a like calculation of neutral oxygen vacancies was 0.8 eV off."}}, "run_times": {"this_property": ["Our DFT code, r²SCAN single point (30 atoms, 24 k-points): 26 s on 4 vCPUs (Intel Xeon Platinum 8259CL).", "Our DFT code, HSE06 single point with band energies (30 atoms, 18 k-points, bands at 1 k-point): 1.8 min on 16 vCPUs (AMD EPYC).", "Our DFT code, r²SCAN single point with band energies (30 atoms, 48 k-points, bands at 4 k-points): 10 s on 16 vCPUs (AMD EPYC).", "Our DFT code, r²SCAN DFPT Γ-point phonons, permittivity and Born charges with their ground state (30 atoms, 24 k-points, further k-points of its own for the field's response): 53 s on 16 vCPUs (AMD EPYC).", "pydefect, finite-size charge corrections, 13 runs: 2 to 4 s each on 4 vCPUs, summing to 40 s.", "Its runs, timed or not, include those on the perfect crystal, and any on an element, but not those behind its hull of competing phases."]}}